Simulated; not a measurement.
{"formula": "Au3SnBi3", "space_group": "R-3", "property": "Mössbauer parameters", "of": {"nucleus": "197Au"}, "method": {"name": "r²SCAN+rVV10", "program": "dft", "known_error": "Those of linear gold(I) were 11 to 38% too small, and those of square-planar gold(III) up to 1.9 mm/s off, most of all where the measured one is near zero."}, "notes": ["Spin–orbit coupling is left out, which can move the gradients at and beside Au, Sn and Bi. In our tests it moved some heavy elements' by next to nothing, and Bi's in Bi₂Se₃ by over half.", "Where the asymmetry is near 1, the signs and Vzz's axis say little.", "The line was fitted to shifts from −1.47 to +2.45 mm/s, so one outside that range may be further off."], "structure": {"cell": {"a": 8.669, "c": 16.829}, "sites": [["Au", "18f", 0.0171, 0.4305, 0.073], ["Sn", "6c", 0, 0, 0.3125], ["Bi", "18f", 0.0432, 0.7784, 0.0973]], "relaxed_in": "r²SCAN+rVV10", "starting_structure": "a calculated one from the Alexandria database"}, "values": {"sites": {"Au": {"isomer_shift_mm_per_s": null, "quadrupole_splitting_mm_per_s": 1.68, "Vzz_1e21_V_per_m2": 13.9, "asymmetry": 0.94, "Vzz_axis": "at 83° to its shortest bond (to Au)"}}}, "ground_state": {"method": "r²SCAN+rVV10", "program": "dft", "energy_above_hull_meV_per_atom": 94, "magnetic_order": "none"}, "notes_on_the_results": {"notes": ["The parameters are for atoms at rest. Velocities are for the γ ray of 77.3 keV. The splitting has the sign of eQVzz, for the ground level's tabulated quadrupole moment Q of +547 mb (Stone, IAEA, INDC(NDS)-0833, 2021).", "At Au the isomer shift comes out as +3.34 mm/s.", "By Löwdin's projections in the DFT code, Au's d orbitals hold 9.64 electrons, and dxy + dx²−y² − (dxz + dyz)/2 − dz² is −0.06, with z along the axis of Vzz. These counts move charge from anions to cations, so they compare only between sites with like neighbours, and to about 0.03 electron. A positive imbalance makes Vzz more positive, but uneven p orbitals, which aren't counted, often outweigh it.", "The isomer shift is against a source in Pt, from the density at the nucleus by a straight line that is fitted to the measured shifts of 12 sites. It misses those by nearly a fifth of their range, so the shift isn't given as a value."]}, "run_times": {"this_property": ["r²SCAN+rVV10 single point with electric field gradients (14 atoms, 640 k-points): 55 s on 16 vCPUs (Intel Xeon).", "r²SCAN+rVV10 single point with electric field gradients on a coarser k-mesh as a check (14 atoms, 324 k-points): 88 s on 4 vCPUs (Intel Xeon).", "r²SCAN+rVV10 single point (14 atoms, 324 k-points): 27 s on 16 vCPUs (Intel Xeon).", "Together these used 28 vCPU-minutes."]}}